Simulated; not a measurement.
{"reaction": "GeCl4(PH3) → GeCl4 + PH3", "what": "Loss of PH3 from tetrachloro(phosphine)germanium as a neutral molecule, in the gas", "ligands": {"PH3": "phosphine"}, "about": "Each species is calculated as one uncharged molecule in vacuum, in its lowest form found, whatever its form in a real solid, liquid or vapour. Molecules are chosen to fill series, and some have never been made.", "series": ["Loss of PH3 from MCl4(PH3) as a neutral molecule, in the gas", "Loss of L from GeCl4L as a neutral molecule, in the gas"], "method": {"program": "The DFT code, in Gaussian basis sets, with all electrons and scalar relativity (X2C).", "structures": "Shapes, conformers and spins were searched with the learned potential OrbMol-v2. The lowest few of each spin were then relaxed in PBE0-D3(BJ), which also gave the harmonic vibrations. That used x2c-TZVPPall on C and H, and the energies' basis on other atoms.", "energies": "Single points on those structures, each with a search for lower electronic states, in x2c-TZVPPall (quadruple zeta from K on) with added diffuse functions, and with no counterpoise correction. Open shells are unrestricted, and so is a singlet where that lowers it. Each species has the spin that is lowest in ωB97M-V, which is the main method. ωB97M(2) is a double hybrid.", "CCSD(T)": "On restricted Hartree–Fock orbitals, in x2c-TZVPPall, plus MP2's change on going to x2c-QZVPPall with added diffuse functions. Hf to Hg instead have cc-pwCVTZ-PP and cc-pwCVQZ-PP, with core potentials. The valence is correlated, with any shells just under it, and the rest is frozen. It isn't extrapolated to a complete basis.", "thermal_terms": "An ideal gas at 1 bar, of rigid rotors with PBE0-D3(BJ)'s unscaled harmonic vibrations. The entropy of modes under about 100 cm⁻¹ is damped by Grimme's formula. Only one conformer counts, so entropies and free energies of floppy molecules are rough. All the methods share these terms, and the spin–orbit shift.", "charges_and_bond_orders": "Intrinsic charges and spin populations come from the DFT code's own form of intrinsic atomic orbitals, and bond orders are Wiberg–Mayer indices in similar orbitals.", "spin_orbit_coupling": "Only degenerate radicals' first-order lowering is counted, from their PBE0 orbitals, or for a free atom from the DFT code's built-in PBE atom."}, "check_against_measurements": "This reaction counts as unchecked, as the check had too few cases like it. On 25 measured binding enthalpies of neutral ligands (mostly CO on transition metals, and amines and ethers on group 13), ωB97M-V is off by a mean of 13 kJ/mol (12%), and misses the marks that were set beforehand.", "check_of_the_search": "Of 139 random reactions that were searched again, with 2.5 times the effort and other random starts, 0 of 263 species and 2 of 32 saddles came out over 4 kJ/mol lower. The largest fall in a barrier was 41 kJ/mol (13%). The reaction enthalpies moved by a mean of 0.1 kJ/mol (0.04%). That leaves out 1 whose repeat hadn't ended.", "products_less_reactants": {"enthalpy_at_298_K_kJ_per_mol": {"ωB97M-V": 4.0, "PBE0-D3(BJ)": 4.6, "r²SCAN-D4": 2.4, "ωB97M(2)": 2.5, "CCSD(T)": 2.8}, "agreement": "The 5 values leave its sign open, as at least one is within 4 kJ/mol of zero. They span 2 kJ/mol.", "its_parts_kJ_per_mol": {"ωB97M-V electronic energy": 9.0, "spin–orbit shift": 0.0, "PBE0-D3(BJ) zero-point energy": -2.1, "heating to 298 K": -2.9}, "PBE0-D3(BJ)_entropy_at_298_K_J_per_mol_K": 84, "ωB97M-V_Gibbs_energy_at_1_bar_kJ_per_mol": {"298 K": -21, "500 K": -42, "700 K": -63}, "D3(BJ)_dispersion's_part_of_PBE0's_value_kJ_per_mol": 8.7}, "the_broken_bond_in_PBE0-D3(BJ)": {"ligand": "PH3", "binds": "not bonded to the centre", "distances_Å": {"Ge–P": 4.079}, "bond_order": 0.0, "ligand's_intrinsic_charge_e": 0.0, "ligand's_Bader_charge_e": 0.01, "electronic_energy_to_part_the_unrelaxed_fragments_kJ_per_mol": 10, "their_relaxation_afterwards_kJ_per_mol": {"the rest": 0, "the ligand": 0}}, "ceilings_on_the_rate": {"method": "A rough ceiling, as no path was searched: the equilibrium constant, times the rate at which the two products would rejoin if every collision of hard spheres 5 Å across did so, and at most kT/h. A barrier to rejoining, a change of spin or the need to line up makes the real rate lower, perhaps by powers of ten. It's the forward rate alone, in the high-pressure limit, so a small molecule at a reactor's pressure can be far slower, and a surface far faster. The rates aren't checked against measurements, and an error of 10 kJ/mol changes one 8-fold at 300 °C. The methods share their entropies, whose error can be tenfold too, and isn't in the spread.", "200 °C": "In every method it's at the cap that kT/h sets, 10^13.0 per s, so the energies don't limit it.", "300 °C": "In every method it's at the cap that kT/h sets, 10^13.1 per s, so the energies don't limit it.", "400 °C": "In every method it's at the cap that kT/h sets, 10^13.1 per s, so the energies don't limit it."}, "species": [{"species": "GeCl4(PH3)", "name": "tetrachloro(phosphine)germanium", "formula": "H3Cl4GeP", "spin": "singlet", "starts_relaxed": {"by the learned potential": 32, "by DFT, until clearly higher": 5}, "in_PBE0-D3(BJ)": {"bonds_to_the_centre": [{"ligand": "Cl", "count": 4, "distances_Å": {"Ge–Cl": 2.115}, "bond_order": 0.9, "relaxed_force_constant_N_per_m": 272, "ligand's_intrinsic_charge_e": -0.26}, {"ligand": "PH3", "count": 1, "binds": "not bonded to the centre", "distances_Å": {"Ge–P": 4.079}, "bond_order": 0.0, "ligand's_intrinsic_charge_e": 0.0}], "angles_degrees": {"Cl–Ge–Cl": [109, 110]}, "centre's_charge_e": {"intrinsic": 1.03, "Bader": 1.99}, "dipole_moment_D": 0.68, "highest_filled_level_eV": -7.87, "orbital_gap_eV": 5.41, "zero_point_energy_kJ_per_mol": 80.0, "entropy_at_298_K_J_per_mol_K": 475, "strongest_harmonic_infrared_bands_[cm⁻¹,km/mol]": [[168, 23], [455, 242], [1129, 20], [2408, 44], [2421, 84]], "atoms_Å": "Ge 0.000 0.000 0.000; Cl 0.156 1.246 1.702; Cl -0.462 -1.964 0.639; Cl -1.546 0.721 -1.246; Cl 1.838 0.011 -1.034; P -0.617 -2.755 -2.943; H -0.909 -3.332 -4.207; H -1.958 -2.858 -2.492; H -0.241 -3.996 -2.369"}}, {"species": "GeCl4", "name": "germanium tetrachloride", "formula": "Cl4Ge", "spin": "singlet", "starts_relaxed": {"by the learned potential": 16, "by DFT, until clearly higher": 3}, "in_PBE0-D3(BJ)": {"bonds_to_the_centre": [{"ligand": "Cl", "count": 4, "distances_Å": {"Ge–Cl": 2.113}, "bond_order": 0.9, "relaxed_force_constant_N_per_m": 276, "ligand's_intrinsic_charge_e": -0.26}], "angles_degrees": {"Cl–Ge–Cl": [109, 110]}, "centre's_charge_e": {"intrinsic": 1.03, "Bader": 1.99}, "dipole_moment_D": 0.0, "highest_filled_level_eV": -9.67, "orbital_gap_eV": 7.15, "zero_point_energy_kJ_per_mol": 15.0, "entropy_at_298_K_J_per_mol_K": 348, "strongest_harmonic_infrared_bands_[cm⁻¹,km/mol]": [[167, 23], [456, 248]], "atoms_Å": "Ge 0.000 0.000 0.000; Cl -0.201 1.581 -1.387; Cl -1.105 0.449 1.744; Cl 2.038 -0.244 0.501; Cl -0.732 -1.786 -0.858"}}, {"species": "PH3", "name": "phosphine", "formula": "H3P", "smiles": "P", "spin": "singlet"}], "notes_on_the_results": {"remarks": ["In the lowest form found, PH3 is only loosely held, over 1.3 times the sum of the covalent radii from the centre."]}, "run_times": ["search over shapes, conformers and spins, with the learned potential OrbMol-v2, 3 runs (4 to 9 atoms): 8 to 55 s each on 4 vCPUs (AMD EPYC).", "PBE0-D3(BJ) relaxations and vibrations, in the DFT code, 3 runs (4 to 9 atoms): 8 to 592 s each on 4 vCPUs (AMD EPYC).", "single points in four functionals, with PBE0's charges and bond orders, in the DFT code, 3 runs (4 to 9 atoms): 8 to 125 s each on 4 vCPUs (AMD EPYC).", "CCSD(T) in a triple-zeta basis, and MP2 in a quadruple-zeta one, in the DFT code (9 atoms): 91 s on 16 vCPUs (AMD EPYC).", "CCSD(T) in a triple-zeta basis, and MP2 in a quadruple-zeta one, in the DFT code (5 atoms): 21 s on 8 vCPUs (AMD EPYC).", "CCSD(T) in a triple-zeta basis, and MP2 in a quadruple-zeta one, in the DFT code (4 atoms): 4 s on 4 vCPUs (AMD EPYC).", "PBE0-D3(BJ) single points of the two unrelaxed fragments, in the DFT code (5 atoms): 11 s on 4 vCPUs (AMD EPYC)."]}